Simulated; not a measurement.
{"formula": "Y3Ni2", "space_group": "R-3", "property": "Bader charges", "method": {"name": "r²SCAN, with Bader's analysis of the density", "program": "our DFT code", "known_error": "In our tests on over 100 crystals, our DFT code's and VASP's mean charges of an element differed by 0.01 e in the median, and by about 0.3 e at most, in perchlorates, where our DFT code's match a calculation with all the electrons."}, "notes": ["Sites are numbered by element in the order of the structure's list, and are given only where an element's atoms differ by 0.05 e or more.", "A Bader charge is not an oxidation state: in a salt it's usually smaller, and in an alloy it also counts how the atoms share the space.", "Our own script averages the atoms' charges, and gives any maximum of the density on a bond between two like atoms of a non-metal or metalloid to those atoms.", "Electrons between the atoms, as in an electride, count as an atom's unless the density has a maximum there."], "structure": {"cell": {"a": 8.618, "c": 15.77}, "sites": [["Y", "3a", 0, 0, 0], ["Y", "6c", 0, 0, 0.2085], ["Y", "18f", 0.0244, 0.2582, 0.593], ["Ni", "18f", 0.0229, 0.5989, 0.5614]], "relaxed_in": "r²SCAN", "starting_structure": "a guess, made by putting other elements into a known structure and scaling its cell"}, "values": {"mean_charges_e": {"Y": 1.28, "Ni": -1.87}, "charges_of_unlike_sites_e": {"Y1": 1.32, "Y2": 1.2, "Y3": 1.3}, "mean_basin_volumes_Å3": {"Y": 19.5, "Ni": 26.6}, "electrons_outside_the_atoms_per_formula_unit": 0.09}, "ground_state": {"method": "r²SCAN", "program": "our DFT code", "energy_above_hull_meV_per_atom": 29, "magnetic_order": "none"}, "notes_on_the_results": {"notes": ["The density has maxima away from the nuclei, whose 0.09 electrons per formula unit belong to no atom.", "The remaining notes are on the crystal's structure and ground state.", "Another structure of this formula, a measured one (COD 2106470) in space group P4_12_12, lies 27 meV per atom below the crystal."]}, "run_times": {"this_property": ["Our DFT code, r²SCAN single point with Bader charges (15 atoms, 7×7×7 k-mesh): 31 s on 16 vCPUs (Intel Xeon)."]}}